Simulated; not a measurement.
{"formula": "Y4PtSeS2", "space_group": "P2/m", "property": "orbital make-up of the electronic states", "method": {"name": "r²SCAN, with Löwdin's projections of the states", "program": "our DFT code", "known_error": "In our tests on 61 crystals, our DFT code and VASP agreed within 0.05 eV on a centre and 1 point on a share nine times in ten, but another choice of orbitals often changes a share by 10 to 60% of itself, and typically moves a centre by 0.1 eV, or by 0.3 for an early metal's d and 0.7 for a metal's p."}, "notes": ["Our DFT code projects the states on free atoms' orbitals, made orthogonal by Löwdin's method, and our own script averages over energy, so counts and shares are approximate.", "A shell's centre is the mean energy of the middle 80% of its filled states, over all its element's atoms, and its marks are the means around their 10% and 90% points. Its count includes its share of the bonds, so a formally empty shell has one too.", "Energies are from the Fermi level, and states are counted down to −12 eV, or −17 for Y 4d, Se 4p and S 3p. A shell may have gaps between its marks, so its centre is a mean and needn't be a level. Weight in a distant band can pull a mark far out, and the centre too.", "Densities of states are of both spins, and are converged to about 5%, except beside narrow peaks and in dips. Those at the Fermi level are averaged over about 0.1 eV, so beside a steep edge they take in its tail.", "The rest of the states lies in shells that aren't named, such as most elements' outer s, or in no orbital, as between the atoms. Most metals' empty p shells aren't projected on, so their neighbours' counts and shares take in part of that weight.", "The d shell of Y is wide enough to take in part of the neighbours' states, so its weight in the filled states and at the Fermi level can be too high.", "These states are calculated without spin–orbit coupling, which would split Pt 5d and Se 4p."], "values": {"filled_shells": {"Y 4d": {"electrons_per_atom": 2.1, "centre_eV": -3.29, "lower_mark_eV": null, "upper_mark_eV": -0.2}, "Pt 5d": {"electrons_per_atom": 9.0, "centre_eV": -3.62, "lower_mark_eV": -4.4, "upper_mark_eV": -3.1}, "Se 4p": {"electrons_per_atom": 4.6, "centre_eV": -4.73, "lower_mark_eV": -5.9, "upper_mark_eV": -3.5}, "S 3p": {"electrons_per_atom": 4.7, "centre_eV": -5.1, "lower_mark_eV": -6.1, "upper_mark_eV": -3.9}}, "states_at_the_fermi_level_per_eV_per_atom": 0.49, "mean_states_per_eV_per_atom_in_ranges_from_the_fermi_level": {"−1.5 to 0 eV": 0.33, "−0.3 to 0 eV": 0.55, "0 to 0.3 eV": 0.54, "0 to 1.5 eV": 0.48}, "shares_at_the_fermi_level_percent": {"Y 4d": 75, "S 3p": 4, "Pt 5d": 3, "Se 4p": 2, "the rest": 16}, "states_at_the_fermi_level_per_eV_per_atom_of_its_element": {"Y 4d": 0.74, "Pt 5d": 0.11, "Se 4p": 0.067, "S 3p": 0.078}}, "structure": {"cell": {"a": 7.011, "b": 3.944, "c": 7.003, "beta": 109.12}, "sites": [["Y", "2m", 0.2399, 0, 0.7412], ["Y", "2n", 0.2393, 0.5, 0.2468], ["Pt", "1a", 0, 0, 0], ["Se", "1e", 0.5, 0.5, 0], ["S", "1f", 0, 0.5, 0.5], ["S", "1g", 0.5, 0, 0.5]], "relaxed_in": "r²SCAN", "starting_structure": "a calculated one from the Alexandria database"}, "ground_state": {"method": "r²SCAN", "program": "our DFT code", "energy_above_hull_meV_per_atom": 35, "magnetic_order": "none"}, "notes_on_the_results": {"notes": ["Part of Y 4d lies far down, among the s bands, which pull its lower mark down to −9.1 eV, so that isn't given as a value.", "Within 1.5 eV of the Fermi level the density of states, per eV and atom and averaged over about 0.1 eV, is highest (0.69) at −0.45 eV. It stays above half of that from −0.78 to +0.42 eV. Unaveraged, it is under 0.002, as in a gap or a very light band, from about −2.72 to −1.17 eV."]}, "run_times": {"this_property": ["Our DFT code, r²SCAN single point with density of states (8 atoms, 324 k-points, 1,700-point k-mesh for the density of states): 27 s on 16 vCPUs (AMD EPYC)."]}}